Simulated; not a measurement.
{"material": "amorphous Zr₀.₇La₀.₃O₁.₁₃N₀.₄₈ on monolayer MoS₂", "family": "amorphous insulators on monolayer channels", "design": {"channel": "MoS2", "host": "Zr", "guest": "La", "share": 0.3, "nitrogen": 0.3}, "what": "one periodic stack of amorphous Zr₀.₇La₀.₃O₁.₁₃N₀.₄₈ and monolayer MoS₂, with two interfaces", "formula": "La12Mo12Zr28H8N20O48S24", "method": "A stack is periodic, with one perfect trigonal prismatic sheet of 12 formula units between the two faces of a film of the insulator. The film was melted and quenched alone by the learned potential PET-MAD, with every mass set to 25 u, and four hydrogens on each face, which extra anions balance (two H₂O in an oxide). Restraints kept it within 21 Å, the anions apart, and each hydrogen on an anion near its face. That potential, with D3's dispersion, laid the sheet on the film and set the stack's height. Then r²SCAN+rVV10 relaxed its atoms for up to about eight steps at Γ, and r²SCAN at one other k-point lined up the sheet and the film's middle by the potentials at their atoms. The insulator's edges are medians over 6 cells of the glass alone, which PET-MAD quenched and r²SCAN relaxed. They are from PBE0 with 1/ε∞ of exact exchange, in one snapshot of PET-MAD's zero-point and 300 K vibrations. The sheet is cut from the 2H crystal, as r²SCAN+rVV10 relaxes that. Its edges are the free sheet's in HSE06, each moved as spin–orbit coupling moves r²SCAN's. The code is our DFT code, but for the crystal, the spin–orbit shifts and the glass's ε∞, which are VASP's.", "check_against_measurements": {"summary": "This method failed its check, against 20 barriers for holes by photoemission on MoS₂ and WS₂ of one or more layers. A change of insulator was 1.31 eV off (root mean square), where 0.5 was allowed and predicting no change gives 1.28. The values were 1.0 eV off, and the worst, one each of TiO₂ and ZnO, 2.5 eV. Three changes of channel on silica were 0.95 eV off, against 0.57. Six conduction edges by internal photoemission were from 0.4 eV too low to 1.4 eV too high. These figures are from before hydrogen was tethered to the anions in the melt. The channel's gap, which the barrier for electrons subtracts, is unchecked, as are the density, the permittivity and the bonds.", "properties": {}}, "caveats": ["The barriers rest on the dipoles of the film's faces, which the potential and the assumed amount of hydrogen set, and the standard errors leave that out. The potential feels no long-range field, and nothing keeps a film unpolarised. So a stack's barriers are for the film's middle, between faces whose own can differ by 2 eV. An insulator that is grown on a sheet may meet it quite differently, and its screening of the sheet's gap isn't included.", "A stack has a gap if r²SCAN gives it over 0.3 eV at its one k-point. The others are averaged in, and the mean is unsound if they are the majority.", "By our own rule, a cell is partly crystallised if its cations' strongest Bragg peak is over half a perfect crystal's. Glassy ones have 0.15 to 0.4 of it, and some lie between.", "The hybrid's gaps of these glasses can miss those of real films by about 2 eV either way. Silica's is 9.9 eV against a measured 8.9 (Afanas'ev and Stesmans, 2000).", "The quick quench leaves defects in some films, such as molecules of water, or silicon with under four anions."], "against_photoemission": "This very pair wasn't compared. In the check's ZrO₂ on monolayer MoS₂, the barrier for holes is 1.51 eV below one group's measured value. In the check's ZrO₂ on multilayer MoS₂, the barrier for holes is 0.23 eV above one group's measured value. Those two groups' measurements conflict by about 1.7 eV, once the calculated change with thickness is allowed for. Nitrogen moves the valence edge, and this design may miss by another amount.", "this_stack": {"electron_barrier_ev": 2.173, "hole_barrier_ev": -0.382, "r2scan_gap_at_one_k_point_ev": 0.723}, "mean_of_all_stacks": {"electron_barrier_ev": 2.581, "hole_barrier_ev": -0.789, "percent_with_a_gap": 93.75}, "partly_crystallised": false, "strongest_bragg_peak_of_the_cations": 0.295, "closest_pair_across_without_hydrogen": {"atoms": "S–O", "angstrom": 2.84}, "hydrogens_on_no_anion": 0, "oxygens_with_two_or_more_hydrogens": 0, "quench_ps": 15.3, "structure_from_learned_potential": {"lattice_angstrom": [[11.0, 0.0, 0.0], [-5.5, 9.526, 0.0], [0.0, 0.0, 25.672]], "sites_fractional": [["Mo", 0.1633, 0.6448, 0.0643], ["S", 0.83, 0.3124, 0.0032], ["S", 0.831, 0.3132, 0.1245], ["Mo", 0.3295, 0.9774, 0.0653], ["S", 0.9976, 0.6457, 0.0036], ["S", 0.9971, 0.6455, 0.1247], ["Mo", 0.1669, 0.1452, 0.0638], ["S", 0.8314, 0.8111, 0.0032], ["S", 0.8311, 0.8125, 0.1244], ["Mo", 0.3299, 0.4774, 0.0642], ["S", 0.999, 0.1454, 0.0029], ["S", 0.9986, 0.1433, 0.1224], ["Mo", 0.4947, 0.8094, 0.0642], ["S", 0.1643, 0.4793, 0.0033], ["S", 0.1634, 0.4782, 0.1245], ["Mo", 0.497, 0.3127, 0.0653], ["S", 0.1654, 0.9781, 0.0039], ["S", 0.1637, 0.9786, 0.1252], ["Mo", 0.6636, 0.6451, 0.0641], ["S", 0.3323, 0.3124, 0.0039], ["S", 0.3301, 0.3126, 0.1256], ["Mo", 0.8314, 0.9775, 0.0631], ["S", 0.4964, 0.6444, 0.0034], ["S", 0.4956, 0.6434, 0.1245], ["Mo", 0.6643, 0.1471, 0.0644], ["S", 0.3296, 0.8118, 0.004], ["S", 0.3295, 0.81, 0.1253], ["Mo", 0.8309, 0.4792, 0.0639], ["S", 0.4958, 0.1453, 0.0056], ["S", 0.4981, 0.1456, 0.1258], ["Mo", 0.9982, 0.8122, 0.0642], ["S", 0.6633, 0.478, 0.0038], ["S", 0.6659, 0.4804, 0.1245], ["Mo", 0.9975, 0.3123, 0.0635], ["S", 0.6627, 0.9785, 0.0038], ["S", 0.6643, 0.9787, 0.1231], ["O", 0.8999, 0.7533, 0.2786], ["Zr", 0.8775, 0.5738, 0.4398], ["Zr", 0.4005, 0.6246, 0.5726], ["Zr", 0.7679, 0.0099, 0.3772], ["N", 0.4806, 0.551, 0.6358], ["Zr", 0.7935, 0.2489, 0.4848], ["O", 0.1322, 0.4998, 0.3557], ["N", 0.9404, 0.4043, 0.8117], ["Zr", 0.884, 0.613, 0.6902], ["N", 0.2599, 0.605, 0.6359], ["N", 0.5898, 0.4877, 0.2515], ["O", 0.8084, 0.5193, 0.3648], ["O", 0.8417, 0.9582, 0.6674], ["La", 0.3503, 0.6908, 0.3072], ["Zr", 0.44, 0.1292, 0.8271], ["O", 0.4108, 0.257, 0.4966], ["La", 0.8209, 0.8922, 0.7565], ["O", 0.1768, 0.8553, 0.5719], ["O", 0.9393, 0.0291, 0.4052], ["N", 0.9208, 0.4542, 0.2834], ["O", 0.9208, 0.2667, 0.7016], ["N", 0.6489, 0.8362, 0.4284], ["La", 0.1639, 0.6107, 0.7922], ["O", 0.8555, 0.1141, 0.5198], ["O", 0.0596, 0.5836, 0.7127], ["Zr", 0.0292, 0.9088, 0.5936], ["Zr", 0.8002, 0.2666, 0.7595], ["O", 0.6893, 0.1203, 0.4249], ["Zr", 0.3413, 0.3275, 0.6299], ["O", 0.9877, 0.5529, 0.6101], ["O", 0.3494, 0.993, 0.4642], ["N", 0.5492, 0.2065, 0.3487], ["O", 0.8424, 0.6994, 0.7481], ["Zr", 0.2059, 0.8538, 0.4066], ["O", 0.5609, 0.1775, 0.8872], ["Zr", 0.3492, 0.3963, 0.4766], ["La", 0.0434, 0.9919, 0.3283], ["Zr", 0.7683, 0.3097, 0.3509], ["O", 0.956, 0.2319, 0.226], ["O", 0.922, 0.6681, 0.5168], ["La", 0.4872, 0.8771, 0.4686], ["Zr", 0.9677, 0.6468, 0.316], ["Zr", 0.5493, 0.2415, 0.6852], ["O", 0.0032, 0.4221, 0.514], ["N", 0.5728, 0.1749, 0.7662], ["O", 0.7278, 0.3925, 0.4867], ["O", 0.0664, 0.0312, 0.5227], ["N", 0.5272, 0.6288, 0.3302], ["La", 0.3843, 0.0867, 0.5503], ["O", 0.3908, 0.2747, 0.7093], ["Zr", 0.6786, 0.7488, 0.6373], ["Zr", 0.0256, 0.1572, 0.6723], ["O", 0.7214, 0.041, 0.7674], ["La", 0.387, 0.3681, 0.3033], ["O", 0.178, 0.7933, 0.3212], ["N", 0.5019, 0.2861, 0.6108], ["O", 0.3159, 0.211, 0.8192], ["O", 0.8996, 0.382, 0.4191], ["Zr", 0.5172, 0.9614, 0.7445], ["Zr", 0.3828, 0.5917, 0.6979], ["O", 0.0559, 0.1108, 0.7479], ["Zr", 0.1269, 0.4836, 0.4325], ["O", 0.2667, 0.3803, 0.5611], ["O", 0.7269, 0.6318, 0.4456], ["N", 0.3086, 0.4944, 0.7794], ["Zr", 0.4313, 0.1965, 0.416], ["N", 0.8325, 0.1818, 0.3232], ["N", 0.5063, 0.0329, 0.6702], ["O", 0.3506, 0.5787, 0.4375], ["La", 0.7048, 0.0576, 0.6032], ["O", 0.1376, 0.308, 0.4679], ["O", 0.2958, 0.0941, 0.2653], ["Zr", 0.0633, 0.2103, 0.5409], ["La", 0.721, 0.0236, 0.2435], ["O", 0.7524, 0.6054, 0.6365], ["La", 0.6709, 0.5031, 0.5513], ["Zr", 0.6827, 0.6947, 0.2726], ["N", 0.4302, 0.3837, 0.4052], ["N", 0.5729, 0.8178, 0.5896], ["O", 0.3505, 0.7525, 0.7287], ["O", 0.0366, 0.8135, 0.663], ["N", 0.2646, 0.0544, 0.3744], ["O", 0.6332, 0.7973, 0.224], ["O", 0.3915, 0.8694, 0.3801], ["Zr", 0.2523, 0.2826, 0.7598], ["Zr", 0.0586, 0.4458, 0.6518], ["Zr", 0.053, 0.3442, 0.2939], ["N", 0.3462, 0.916, 0.8058], ["La", 0.8572, 0.8689, 0.4759], ["La", 0.2468, 0.8048, 0.6553], ["O", 0.2981, 0.705, 0.5307], ["O", 0.5999, 0.7573, 0.7129], ["O", 0.4876, 0.9368, 0.2744], ["Zr", 0.3983, 0.0238, 0.3158], ["O", 0.8262, 0.8213, 0.5735], ["N", 0.1439, 0.1211, 0.6182], ["O", 0.6091, 0.11, 0.5323], ["O", 0.7851, 0.9126, 0.312], ["O", 0.2505, 0.4761, 0.2671], ["O", 0.5077, 0.5653, 0.5163], ["O", 0.9771, 0.2534, 0.6079], ["O", 0.1318, 0.2235, 0.3171], ["O", 0.9913, 0.7801, 0.394], ["Zr", 0.0842, 0.6332, 0.5357], ["O", 0.7567, 0.3856, 0.7015], ["N", 0.2068, 0.3621, 0.6861], ["Zr", 0.5552, 0.6232, 0.407], ["N", 0.1087, 0.6566, 0.4505], ["H", 0.2902, 0.0788, 0.2281], ["H", 0.8729, 0.4263, 0.2479], ["H", 0.6099, 0.4371, 0.2228], ["H", 0.0092, 0.2584, 0.1941], ["H", 0.2616, 0.902, 0.7838], ["H", 0.5734, 0.1856, 0.9245], ["H", 0.3809, 0.5356, 0.809], ["H", 0.9069, 0.3963, 0.8495]]}, "structure_after_r2scan": {"lattice_angstrom": [[11.0, 0.0, 0.0], [-5.5, 9.526, 0.0], [0.0, 0.0, 25.672]], "sites_fractional": [["Mo", 0.1455, 0.6079, 0.0669], ["S", 0.8129, 0.2757, 0.0049], ["S", 0.8116, 0.274, 0.1267], ["Mo", 0.312, 0.9404, 0.0672], ["S", 0.9793, 0.6082, 0.0059], ["S", 0.9781, 0.6075, 0.1278], ["Mo", 0.1468, 0.1078, 0.0661], ["S", 0.8117, 0.7728, 0.0056], ["S", 0.8121, 0.7748, 0.1277], ["Mo", 0.3131, 0.4416, 0.0669], ["S", 0.9798, 0.1074, 0.005], ["S", 0.9785, 0.1049, 0.1258], ["Mo", 0.4784, 0.7736, 0.0668], ["S", 0.1466, 0.442, 0.0059], ["S", 0.1455, 0.4408, 0.1272], ["Mo", 0.4792, 0.2754, 0.0671], ["S", 0.1461, 0.9404, 0.0059], ["S", 0.1455, 0.9413, 0.1278], ["Mo", 0.6453, 0.6077, 0.0672], ["S", 0.3136, 0.2756, 0.0059], ["S", 0.3123, 0.2747, 0.1281], ["Mo", 0.8117, 0.9399, 0.0656], ["S", 0.479, 0.6076, 0.0061], ["S", 0.4794, 0.6079, 0.1286], ["Mo", 0.6456, 0.1088, 0.0654], ["S", 0.3119, 0.7741, 0.0061], ["S", 0.3122, 0.7737, 0.1282], ["Mo", 0.8117, 0.4413, 0.0663], ["S", 0.4766, 0.1076, 0.0064], ["S", 0.48, 0.108, 0.1278], ["Mo", 0.9786, 0.7744, 0.0667], ["S", 0.6448, 0.4413, 0.0059], ["S", 0.6461, 0.4418, 0.1279], ["Mo", 0.9789, 0.274, 0.0659], ["S", 0.6441, 0.9401, 0.005], ["S", 0.6459, 0.943, 0.1256], ["O", 0.9023, 0.7636, 0.2771], ["Zr", 0.8825, 0.5852, 0.4387], ["Zr", 0.407, 0.6374, 0.5739], ["Zr", 0.7698, 0.0183, 0.3761], ["N", 0.4888, 0.563, 0.6362], ["Zr", 0.8007, 0.2618, 0.4835], ["O", 0.1408, 0.51, 0.3544], ["N", 0.9492, 0.4172, 0.8113], ["Zr", 0.891, 0.6235, 0.6882], ["N", 0.2675, 0.6165, 0.6374], ["N", 0.6, 0.4985, 0.2471], ["O", 0.8104, 0.5255, 0.3636], ["O", 0.8481, 0.97, 0.6671], ["La", 0.3511, 0.6998, 0.3046], ["Zr", 0.4493, 0.1438, 0.8274], ["O", 0.4195, 0.2748, 0.4953], ["La", 0.8265, 0.9032, 0.757], ["O", 0.1826, 0.8695, 0.5714], ["O", 0.941, 0.0382, 0.4038], ["N", 0.9301, 0.4669, 0.2815], ["O", 0.9263, 0.2782, 0.7008], ["N", 0.651, 0.8476, 0.4269], ["La", 0.1736, 0.6236, 0.7923], ["O", 0.8648, 0.1287, 0.5182], ["O", 0.064, 0.5926, 0.7126], ["Zr", 0.0349, 0.9222, 0.5943], ["Zr", 0.8071, 0.2801, 0.7591], ["O", 0.7009, 0.141, 0.4206], ["Zr", 0.346, 0.338, 0.6306], ["O", 0.9982, 0.5689, 0.61], ["O", 0.3512, 0.0044, 0.4624], ["N", 0.5495, 0.2166, 0.348], ["O", 0.8453, 0.7089, 0.7454], ["Zr", 0.2073, 0.8651, 0.4051], ["O", 0.5705, 0.1807, 0.8879], ["Zr", 0.3556, 0.4125, 0.4761], ["La", 0.047, 0.0019, 0.3274], ["Zr", 0.7675, 0.3141, 0.3528], ["O", 0.9633, 0.2387, 0.2242], ["O", 0.9253, 0.6814, 0.5151], ["La", 0.4821, 0.8793, 0.4664], ["Zr", 0.969, 0.655, 0.3141], ["Zr", 0.5542, 0.2534, 0.6844], ["O", 0.0051, 0.4392, 0.5129], ["N", 0.5811, 0.1898, 0.7662], ["O", 0.7329, 0.4041, 0.4843], ["O", 0.0745, 0.0427, 0.5221], ["N", 0.5291, 0.6374, 0.3273], ["La", 0.3896, 0.0984, 0.5484], ["O", 0.3932, 0.2815, 0.7089], ["Zr", 0.6862, 0.7605, 0.6384], ["Zr", 0.0294, 0.1688, 0.6733], ["O", 0.7275, 0.0552, 0.7667], ["La", 0.3887, 0.3756, 0.3033], ["O", 0.1786, 0.8051, 0.3195], ["N", 0.5063, 0.2977, 0.6099], ["O", 0.3294, 0.2284, 0.8199], ["O", 0.9099, 0.3956, 0.418], ["Zr", 0.5226, 0.9761, 0.744], ["Zr", 0.3905, 0.6042, 0.6991], ["O", 0.0624, 0.1214, 0.7485], ["Zr", 0.1328, 0.4974, 0.432], ["O", 0.2743, 0.3935, 0.5611], ["O", 0.7307, 0.6432, 0.4433], ["N", 0.3199, 0.5079, 0.7802], ["Zr", 0.4327, 0.2089, 0.4152], ["N", 0.8309, 0.1895, 0.3202], ["N", 0.5089, 0.0447, 0.67], ["O", 0.3584, 0.5948, 0.4362], ["La", 0.7111, 0.0693, 0.6013], ["O", 0.1445, 0.3253, 0.4686], ["O", 0.3025, 0.1095, 0.2634], ["Zr", 0.0715, 0.2207, 0.5413], ["La", 0.7245, 0.0341, 0.2445], ["O", 0.7616, 0.6189, 0.6339], ["La", 0.6717, 0.5124, 0.5496], ["Zr", 0.6862, 0.7029, 0.2703], ["N", 0.4328, 0.3968, 0.4035], ["N", 0.5794, 0.8296, 0.5909], ["O", 0.3581, 0.7655, 0.729], ["O", 0.0442, 0.8269, 0.6631], ["N", 0.2681, 0.0664, 0.3724], ["O", 0.6407, 0.8052, 0.2197], ["O", 0.3928, 0.8797, 0.3774], ["Zr", 0.2585, 0.294, 0.7606], ["Zr", 0.0648, 0.457, 0.6517], ["Zr", 0.0571, 0.3555, 0.2934], ["N", 0.3503, 0.9327, 0.8045], ["La", 0.86, 0.8792, 0.4765], ["La", 0.2532, 0.8166, 0.6552], ["O", 0.3025, 0.7155, 0.5316], ["O", 0.606, 0.7706, 0.7135], ["O", 0.4885, 0.9463, 0.2714], ["Zr", 0.4005, 0.0333, 0.3147], ["O", 0.8333, 0.8396, 0.5733], ["N", 0.1499, 0.1356, 0.6178], ["O", 0.615, 0.1202, 0.5299], ["O", 0.7859, 0.9211, 0.3099], ["O", 0.251, 0.4842, 0.2636], ["O", 0.5135, 0.5806, 0.516], ["O", 0.9831, 0.2637, 0.6073], ["O", 0.1363, 0.2353, 0.317], ["O", 0.994, 0.7892, 0.3923], ["Zr", 0.0888, 0.649, 0.535], ["O", 0.7628, 0.3971, 0.7006], ["N", 0.2117, 0.3743, 0.6875], ["Zr", 0.56, 0.6343, 0.4047], ["N", 0.1162, 0.6718, 0.4495], ["H", 0.2976, 0.0925, 0.2264], ["H", 0.8785, 0.4332, 0.2467], ["H", 0.6199, 0.4261, 0.2306], ["H", 0.0272, 0.2713, 0.1953], ["H", 0.2622, 0.9209, 0.7855], ["H", 0.6034, 0.2069, 0.9229], ["H", 0.3938, 0.5474, 0.8093], ["H", 0.923, 0.4023, 0.85]]}, "definitions": "The barrier for holes is the channel's valence edge less the insulator's, and that for electrons is the insulator's conduction edge less the channel's. By our own rule, the glass's valence edge passes over one filled level for every 20 anions, which in oxides usually puts it 0.2 to 0.7 eV under the highest, and with nitrogen can put it further. Its conduction edge passes over up to as many empty levels that are spread over fewer than ten atoms.", "run_times": ["r²SCAN and HSE06 on the channel in our DFT code, 2 runs (3 to 12 atoms): 8 to 30 s each on 16 vCPUs (AMD EPYC, Intel Xeon).", "melt, quench and vibrations of the glass with PET-MAD, 6 runs (97 atoms): 1,765 to 2,330 s each on 4 vCPUs (AMD EPYC).", "r²SCAN relaxation of the glass in our DFT code, 6 runs (97 atoms): 179 to 598 s each on 16 vCPUs (AMD EPYC).", "levels of the glass in our DFT code, once with HSE06 and twice with dielectric-dependent PBE0, 6 runs (97 atoms): 242 to 508 s each on 16 vCPUs (AMD EPYC, Intel Xeon).", "melt and quench of the film with PET-MAD, 16 runs (116 atoms): 1,036 to 2,234 s each on 4 vCPUs (AMD EPYC, Intel Xeon).", "relaxation of the sheet on the film with PET-MAD and D3, 16 runs (152 atoms): 264 to 747 s each on 4 vCPUs (AMD EPYC, Intel Xeon).", "r²SCAN+rVV10 relaxation of the stack in our DFT code, 16 runs (152 atoms): 82 to 581 s each on 16 vCPUs (AMD EPYC, Intel Xeon)."]}